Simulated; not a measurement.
{"fragment": "CH3CHI", "formula": "C2H4I", "covered_by": "Me-amd*, 4 in the cell, or 2.5 a nm²", "abbreviations": {"Me-amd": "N,N'-dimethylacetamidinate, C4H9N2"}, "face": "Ir(111)", "about": "Part of a network of reactions for the thermal atomic layer deposition of Ir on itself. The slab was cut from the crystal at rev-vdW-DF2's lattice (a = 3.859 Å), and is 11.1 Å thick, with its lowest 67% of atoms held. In rev-vdW-DF2's tests of this slab with Cl, CO and an adatom, a finer k-mesh than the energies' moved an energy of adsorption by up to 0.02 eV (1.0%), a wider cell (where the site was the same) by 0.05 eV (2.3%), and more held layers by 0.06 eV (2.9%), where the percentages are of those energies' mean size.", "method": "Plane-wave PAW DFT in our DFT code. rev-vdW-DF2 made the structures and vibrations, from starts that learned potentials proposed, and r²SCAN+rVV10, optB88-vdW and RPBE are single points on those structures. optB88-vdW is close kin to rev-vdW-DF2, so their agreement shows little. RPBE has no dispersion, so it binds large fragments too weakly, to the slab and to each other. A star marks what is adsorbed. Energies are electronic, with no zero-point energy unless they say so. PET-MAD ran with D3 dispersion. The slab is Ir150, with its lowest 100 atoms held, in a cell of 1.61 nm² by 30 Å, with a dipole correction. Its k-mesh is 2×2 shifted for structures and 3×3 shifted for energies, which are extrapolated from a Gaussian smearing of 0.2 eV. Each energy had a search for lower electronic states. rev-vdW-DF2's also tested for a magnet, and the other methods have spin only where it found one. In a bond or a structure the slab's atoms are marked (s) and the layer's (l), and z is from the slab's highest atom under the layer alone. Atoms count as bonded within 1.22 times the sum of their covalent radii plus 0.1 Å, and hollows of different stacking aren't told apart. Wavenumbers are with the slab held still, so by the reduced mass the stretch of a bond to one of its atoms is too low, by up to about half where that atom is much the lighter. The layer is held still too, so the stretch of a heavy atom's bond to one of its light atoms can be several times too low. The layer's copies are spectators, and whatever the equation names is added to them. Every structure has that same count, which stay whole on the slab but are arranged anew, and its energy is taken against the layer alone, as its own search arranged it, which needn't be the lowest way. What is added can squeeze the spectators into the rest of a small cell, which can cost more than on a wide face at this coverage. Only a metal atom that is added, bare or in a complex, may bond to spectators, and not if one of its ligands is their like. Any other bond to one counts as another species, and so as another step. Whether such a layer would form, or last at a process's temperature, isn't tested here.", "the_layer_alone_in_rev-vdW-DF2": {"copies_by_their_bonds": {"N to 1 Ir (×2)": 4}}, "known_errors": ["Against 9 binding energies of H, O and small molecules on Ru, Rh and Ir, derived from measurements, the mean absolute error was 0.33 eV (29% of the mean size) in rev-vdW-DF2, 0.49 (43%) in r²SCAN+rVV10, 0.33 (29%) in optB88-vdW and 0.29 (25%) in RPBE. In rev-vdW-DF2, all of them were too strong. RPBE's error is mostly that of NH₃ and two alkanes, which it binds too weakly or not at all. In rev-vdW-DF2, 7 differences between them of over 0.2 eV (0.61 on average) were 25% off, and 100% had the right sign. So rev-vdW-DF2 missed our pass mark (0.2 eV and 25%, with differences under 50% off and 85% right in sign). Trends between faces are barely tested. No measured case had a halogen, a precursor or a large ligand, or was on Mo or a compound.", "That check is of clean faces. Among spectators only two values were checked, water's binding among O on Ru and CO's barrier to burning among O on Rh (with 0.44 of a layer, against the measured 0.5), and the mean absolute error was 0.18 eV (20% of the mean size) in rev-vdW-DF2, 0.33 (37%) in r²SCAN+rVV10, 0.18 (21%) in optB88-vdW and 0.27 (30%) in RPBE. These are too few for a pass.", "A lower arrangement may exist. A fragment that is no step's reactant has seldom had such a start.", "Of 161 random states and tops on covered faces, a search twice as long from another seed found one lower by over 0.1 eV for 29 (18%), by 1.12 eV at most, and only a higher one for 25. It found one for 1 of the 2 that had none.", "In 14 random cases with no spin in the narrower cells, VASP's r²SCAN+rVV10 gave the saddles' heights over their two ends within 0.008 eV of this program's on average (1.0% of their mean size), and 0.04 eV at worst."], "search": "The learned potential PET-MAD relaxed 56 starts, and then 32 changes to the lowest. Some were set aside, as it broke up (39 starts); a spectator broke up (2 starts). Another learned potential relaxed the lowest again. DFT relaxed 1 of the proposed structures.", "reaction": "2 CH4(g) + HI(g) → CH3CHI* + 2.5 H2(g)", "its_energy_eV": {"covered": {"rev-vdW-DF2": 0.65, "r²SCAN+rVV10": 0.52, "optB88-vdW": 0.59, "RPBE": 2.86, "range": "2.34 eV, 203% of their mean size (0.13 eV without RPBE)", "signs": "agree"}}, "in_rev-vdW-DF2": {"bonded": "C to 1 Ir; I to 1 Ir", "bonds_to_the_slab_Å": {"C5–Ir(s)": [2.03], "I7–Ir(s)": [2.71]}, "own_bonds_Å": {"C1–H2": 1.1, "C1–H3": 1.1, "C1–H4": 1.1, "C1–C5": 1.51, "C5–H6": 1.1, "C5–I7": 2.32}, "bader_charge_e": -0.11, "bader_charges_e": {"C1": 0.03, "H2": 0.01, "H3": -0.03, "H4": 0.01, "C5": -0.2, "H6": 0.02, "I7": 0.05}, "work_function_eV": {"the_layer_alone": 3.1, "with_it": 3.1}, "wavenumbers_cm-1": "59 90 105 134 212 275 318 359 490 917 958 997 1050 1217 1338 1409 1428 2897 2959 2985 3016", "to_the_nearest_spectators_Å": ["H6–H(l) 2.05", "H2–H(l) 2.25", "I7–C(l) 3.17"], "structure_Å": "C1 0.00 0.00 3.01; H2 1.09 -0.02 2.83; H3 -0.17 0.24 4.07; H4 -0.39 -1.00 2.80; C5 -0.63 1.03 2.09; H6 -0.43 2.05 2.45; I7 -2.88 0.95 2.62; Ir(s) -0.62 0.88 0.07; Ir(s) -3.35 0.90 -0.05; H(l) 0.25 3.97 2.22; H(l) 2.09 1.90 2.21; C(l) -5.72 -0.46 2.67"}, "notes": ["On the clean face it relaxed to CH3CH* + I*.", "Some of the clean face's values are from a cell of another width."], "run_times": ["a search for a fragment's layers with the learned potential PET-MAD (270 atoms): 10,262 s on 16 vCPUs (AMD EPYC).", "anneals by molecular dynamics, and relaxations with a learned potential, and not DFT (210 atoms): 48 s on one shared H100.", "relaxations with a learned potential, and not DFT, 2 runs (210 to 217 atoms): 1 s each on one shared H100.", "rev-vdW-DF2 relaxation of a slab in our DFT code, 5 runs (210 to 217 atoms): 426 to 589 s each on 16 vCPUs (AMD EPYC, Intel Xeon).", "rev-vdW-DF2 single point on a slab in our DFT code, with a search for lower electronic states, 2 runs (210 to 217 atoms): 1,068 to 1,086 s each on 32 vCPUs (Intel Xeon).", "a search for a fragment's poses with the learned potential PET-MAD (157 atoms): 689 s on 16 vCPUs (Intel Xeon).", "a search for a fragment's poses among spectators with the learned potential PET-MAD (217 atoms): 1,134 s on 16 vCPUs (AMD EPYC).", "r²SCAN+rVV10 single point on a slab in our DFT code, with a search for lower electronic states, 2 runs (210 to 217 atoms): 543 to 612 s each on 32 vCPUs (AMD EPYC, Intel Xeon).", "optB88-vdW single point on a slab in our DFT code, with a search for lower electronic states, 2 runs (210 to 217 atoms): 132 to 194 s each on 32 vCPUs (AMD EPYC, Intel Xeon).", "RPBE single point on a slab in our DFT code, with a search for lower electronic states, 2 runs (210 to 217 atoms): 140 to 217 s each on 32 vCPUs (AMD EPYC, Intel Xeon).", "rev-vdW-DF2 single point on a slab in our DFT code, with a search for lower electronic states (210 atoms): 254 s on 16 vCPUs (Intel Xeon).", "rev-vdW-DF2 force constants of an adsorbate by finite differences in our DFT code, 2 runs (217 atoms): 1,699 to 2,246 s each on 16 vCPUs (AMD EPYC, Intel Xeon)."]}